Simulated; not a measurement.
{"formula": "InAl7N8", "space_group": "Cm", "property": "a dopant's or impurity's charge states, levels and formation energy", "of": {"defect": "Li on Al's site", "site": ["Al", "2a", 0.0872, 0, 0.6678]}, "series": ["Guests on Al's site in InAl7N8 (Cm)", "Li on Al's site in different crystals"], "results": {"r²SCAN": {"method": {"name": "r²SCAN supercell at one k-point, searched from several starting structures in PBEsol, corrected for its size, and set against HSE06's band edges, with the energies of the states that are stable or nearly so from a larger supercell of 128 atoms", "program": "VASP 6.6.1 for the supercells and the alignment of the band edges, and our DFT code for the host's permittivities, gap in HSE06 and competing phases, with our own scripts for the search, the relaxations and the size correction", "known_error": "As it's run here, against 16 measured levels of s and p elements on a site (12 in Si or Ge), this method was 0.09 eV off on average, or 7% of the gap (34% at worst), where guessing mid-gap is 31% off. That passed our mark. It gave no value for 2 more. The tests of the method as it's run here weren't blind: the calculation, and our rules for which values count, were refined after results on those cases had been seen, though nothing was fitted to them. Localised holes have come out as much as 0.8 eV too deep, which for Zn in Ga₂O₃ was 108% of the measured depth. Formation energies were checked only for 8 interstitial 3d metals in Si, and were 0.43 eV (16%) from measured ones on average, and mostly too low.", "formation_energies": "They are VASP's, all lowered by 0.02 eV, which is our DFT code's difference from it on single points at a charge of −2, each with its own elements. That is because VASP's PAW files here are lighter."}, "values": {"host_band_gap_in_HSE06_eV": 4.53, "stable_charges": null, "transition_levels": [{"charges": "0/-1", "above_valence_band_eV": null, "below_conduction_band_eV": null}, {"charges": "-1/-2", "rests_on": "the carrier's orbital in the distorted cell without it, which avoids self-interaction", "above_valence_band_eV": 1.95, "below_conduction_band_eV": 2.58, "kind": "hole localised at the defect"}], "formation_energy_with_fermi_level_at_valence_band_top_eV": {"0": null, "-1": 4.7, "-2": 6.65}, "formation_energy_with_fermi_level_in_mid_gap_eV": 2.12, "growth_for_these_energies": {"chemical_potentials_from_elements_at_0_K_eV": {"Li": -0.88, "Al": -3.06}, "in_equilibrium_with": ["the phases into which the crystal would decompose, in its place", "elemental In", "solid InN from the Materials Project", "solid LiInN (structure from our own calculations)", "solid AlN from the Materials Project"]}, "unpaired_electrons": {"-1": 1, "-2": 0}, "capture_of_a_carrier": {"charge_before": -1, "captures": "electron", "zero_phonon_line_eV": 2.58, "relaxation_energy_eV": 0.7, "mean_phonon_energy_meV": 75, "huang_rhys_factor": 9.3, "classical_barrier_to_nonradiative_capture_eV": 1.27, "emission_peak_if_radiative_eV": 1.88, "emission_width_at_300_K_eV": 0.57}}, "bader_charges": {"method": "Bader's partition of r²SCAN's density in our DFT code, on VASP's structures and spins, in units of e. They are usually much smaller than formal charges.", "by_the_cell's_charge": {"+4": {"guest": 0.88, "atom_that_it_replaces": 2.49, "nearest_neighbours": [{"element": "N", "count": 3, "mean_charge": -1.52, "in_the_perfect_crystal": -2.42}]}, "+3": {"guest": 0.87, "atom_that_it_replaces": 2.49, "nearest_neighbours": [{"element": "N", "count": 3, "mean_charge": -1.53, "in_the_perfect_crystal": -2.42}]}, "+2": {"guest": 0.87, "atom_that_it_replaces": 2.49, "nearest_neighbours": [{"element": "N", "count": 4, "mean_charge": -1.66, "in_the_perfect_crystal": -2.44}]}, "−2": {"guest": 0.87, "atom_that_it_replaces": 2.49, "nearest_neighbours": [{"element": "N", "count": 4, "mean_charge": -2.39, "in_the_perfect_crystal": -2.44}]}}}, "second_code": {"method": "Our DFT code repeated the stable states in r²SCAN as single points on VASP's structures and spins, with its own PAW files and its own energies of the elements. It then searched each for a lower electronic state, with the spin free and the atoms held. The structures, the band edges, any change in a larger supercell and any hydrogen-like estimate are taken from the first calculation, so those aren't checked. For a localised carrier only the closed shell at its structure was repeated, since its energy is taken from that.", "levels_above_valence_band": {"(−1/−2)": {"VASP_eV": 1.95, "dft_eV": 1.95, "difference_as_percent_of_the_gap": -0.1}}, "formation_energy_from_the_elements_in_mid_gap": {"VASP_eV": 4.33, "dft_eV": 4.3, "difference_as_percent": -0.6}, "search_by_charge": {"+4": "It found no state more than 0.05 eV lower.", "+3": "It found no state more than 0.05 eV lower.", "+2": "It found no state more than 0.05 eV lower.", "−2": "It found no state more than 0.05 eV lower."}}}, "HSE06": {"method": {"name": "HSE06 supercell at one k-point, with the atoms relaxed from where r²SCAN left them after a search in PBEsol, and from its own state with a further hole, and corrected for its size, with r²SCAN's changes of energy in a larger supercell of 128 atoms", "program": "Our DFT code, after the semilocal runs in VASP 6.6.1, with our own scripts for the search, the relaxations and the size correction", "known_error": "As it's run here, against 18 measured levels of s and p elements on a site (13 in Si or Ge), this method was 0.08 eV off on average, or 9% of the gap (36% at worst), and mostly too high, where guessing mid-gap is 32% off. That passed our mark. The tests of the method as it's run here weren't blind: the calculation, and our rules for which values count, were refined after results on those cases had been seen, though nothing was fitted to them. It usually binds a localised hole less deeply than the study in r²SCAN does."}, "values": {"host_band_gap_eV": 4.54, "stable_charges": [4, 3, 2, 0, -1, -2], "further_charges_may_be_stable": true, "transition_levels": [{"charges": "+4/+3", "above_valence_band_eV": 0.12, "below_conduction_band_eV": 4.42}, {"charges": "+3/+2", "above_valence_band_eV": 0.28, "below_conduction_band_eV": 4.26}, {"charges": "+2/0", "above_valence_band_eV": 0.29, "below_conduction_band_eV": 4.25}, {"charges": "0/-1", "above_valence_band_eV": 0.87, "below_conduction_band_eV": 3.67}, {"charges": "-1/-2", "above_valence_band_eV": 1.63, "below_conduction_band_eV": 2.91}], "capture_of_a_carrier": {"charge_before": -1, "captures": "electron", "zero_phonon_line_eV": 2.91, "relaxation_energy_eV": 0.79, "mean_phonon_energy_meV": 74, "huang_rhys_factor": 10.6, "classical_barrier_to_nonradiative_capture_eV": 1.44, "emission_peak_if_radiative_eV": 2.13, "emission_width_at_300_K_eV": 0.6}}}, "DD-RSH-CAM": {"method": {"name": "DD-RSH-CAM supercell at one k-point, with the atoms relaxed from where r²SCAN left them after a search in PBEsol, and from its own state with a further hole, and corrected for its size, with r²SCAN's changes of energy in a larger supercell of 128 atoms", "program": "Our DFT code, after the semilocal runs in VASP 6.6.1, with our own scripts for the search, the relaxations and the size correction", "known_error": "As it's run here, against 16 measured levels of s and p elements on a site (13 in Si or Ge), this method was 0.10 eV off on average, or 10% of the gap (42% at worst), and mostly too high, where guessing mid-gap is 31% off. That passed our mark. It gave no value for 2 more. The tests of the method as it's run here weren't blind: the calculation, and our rules for which values count, were refined after results on those cases had been seen, though nothing was fitted to them. Localised holes have come out over 1 eV too deep, which for Li in MgO is over 150% of the measured depth."}, "values": {"host_band_gap_eV": 5.22, "stable_charges": [4, 3, 1, 0, -1, -2], "further_charges_may_be_stable": true, "transition_levels": [{"charges": "+4/+3", "above_valence_band_eV": 0.71, "below_conduction_band_eV": 4.5}, {"charges": "+3/+1", "above_valence_band_eV": 0.74, "below_conduction_band_eV": 4.48}, {"charges": "+1/0", "above_valence_band_eV": 0.81, "below_conduction_band_eV": 4.4}, {"charges": "0/-1", "above_valence_band_eV": 1.51, "below_conduction_band_eV": 3.71}, {"charges": "-1/-2", "above_valence_band_eV": 2.27, "below_conduction_band_eV": 2.94}], "capture_of_a_carrier": {"charge_before": -1, "captures": "electron", "zero_phonon_line_eV": 2.94, "relaxation_energy_eV": 0.88, "mean_phonon_energy_meV": 74, "huang_rhys_factor": 11.9, "classical_barrier_to_nonradiative_capture_eV": 1.22, "emission_peak_if_radiative_eV": 2.07, "emission_width_at_300_K_eV": 0.63}}}}, "formation_energy_from_the_elements_in_mid_gap": {"about": "The guest comes from its element at 0 K, and any atom that it replaces returns to its own, so no compound limits their chemical potentials. The Fermi level is in the middle of HSE06's gap, and each method has its own lowest charge there. The elements have r²SCAN's structures and magnetic orders in each method, but for weak moments and moves worth under 0.05 eV, and any change that r²SCAN found in a larger supercell is added in each, unless the notes on HSE06 say otherwise. Unless it's noted otherwise, the r²SCAN and rev-vdW-DF2 values are VASP's, shifted by our DFT code's difference from it on single points in r²SCAN. The HSE06 value comes from the same code and supercells as its levels, with no dispersion forces. The rev-vdW-DF2 value comes from single points in VASP on r²SCAN's structures and spins, at each charge within 0.5 eV of the lowest in r²SCAN. HSE06's and rev-vdW-DF2's formation energies haven't been checked against measurements.", "r²SCAN": {"program": "VASP, shifted towards our DFT code", "charge": -2, "energy_eV": 4.3}, "HSE06": {"program": "our DFT code", "charge": -2, "energy_eV": 4.21, "by_charge_with_fermi_level_at_valence_band_top_eV": {"+4": 5.29, "+3": 5.41, "+2": 5.69, "0": 6.26, "−1": 7.13, "−2": 8.75}}, "rev-vdW-DF2": {"program": "VASP, shifted towards our DFT code", "charge": -2, "energy_eV": 4.07}, "agreement": {"on_the_sign": "they agree", "spread_eV": 0.23, "spread_as_percent_of_the_mean_size": 5}}, "explaining_quantities": {"about": "These are for the first supercell, and the charges that came out stable, except those whose energy is only an estimate. Each functional relaxes from the last one's structure, and stops once it's predicted to gain under 8 meV more (16 in r²SCAN, after its first step), so distances may be a few hundredths of an Å off its own minimum, or still the last one's. One k-point can split bonds that should be equal, by as much as 6% for a soft centre in a narrow gap, and so a splitting of that size doesn't show a real distortion. A guest's move off its site may be false too. Orbitals are Kohn–Sham ones at the supercell's one k-point, which misses the band edges, and count from that functional's own valence-band top with no correction for the cell's charge, so they aren't transition levels. The nearest atoms needn't all be bonded.", "host_band_edges_on_r²SCAN's_structure_with_the_mean_potentials_aligned": {"r²SCAN": {"valence_band_top_eV": 0.0, "conduction_band_bottom_eV": 3.81}, "HSE06": {"valence_band_top_eV": -0.63, "conduction_band_bottom_eV": 3.9}}, "host_static_permittivity_in_r²SCAN_principal_values": [8.3, 8.3, 9.5], "r²SCAN": {"moments_and_shares": "within VASP's atomic spheres", "nearest_atoms_of_the_replaced_atom_Å": {"N": [1.89, 1.92, 1.92, 1.92]}, "by_charge": {"+4": {"is_settled": false, "nearest_atoms_Å": {"N": [1.87, 1.95, 2.03], "Al": [2.45]}, "guest_off_its_site_Å": 1.17, "largest_move_of_a_host_atom_Å": 2.05, "the_cell's_moment_μB": 0, "highest_filled_orbital": {"eV": -0.08, "percent_on_the_guest": 2}, "lowest_empty_orbital": {"eV": 1.18, "percent_on_the_guest": 1}}, "+3": {"is_settled": false, "nearest_atoms_Å": {"N": [1.82, 1.95, 2.01], "Al": [2.49]}, "guest_off_its_site_Å": 1.06, "largest_move_of_a_host_atom_Å": 2.15, "the_cell's_moment_μB": 1, "moment_on_the_guest_μB": 0.01, "highest_filled_orbital": {"eV": 0.31, "percent_on_the_guest": 1}, "lowest_empty_orbital": {"eV": 1.05, "percent_on_the_guest": 1}}, "+2": {"is_settled": false, "nearest_atoms_Å": {"N": [1.88, 1.93, 2.03, 2.21]}, "guest_off_its_site_Å": 0.39, "largest_move_of_a_host_atom_Å": 1.22, "the_cell's_moment_μB": 0, "highest_filled_orbital": {"eV": 0.09, "percent_on_the_guest": 2}, "lowest_empty_orbital": {"eV": 1.01, "percent_on_the_guest": 2}}, "-1": {"is_settled": false, "nearest_atoms_Å": {"N": [2.0, 2.01, 2.01, 2.35]}, "guest_off_its_site_Å": 0.2, "largest_move_of_a_host_atom_Å": 0.23, "percent_of_the_trapped_carrier_on_the_guest": 2}, "-2": {"is_settled": false, "no_atom_moved_in_this_functional": true, "nearest_atoms_Å": {"N": [2.07, 2.1]}, "guest_off_its_site_Å": 0.02, "largest_move_of_a_host_atom_Å": 0.18, "the_cell's_moment_μB": 0, "highest_filled_orbital": {"eV": 0.54, "percent_on_the_guest": 2}, "lowest_empty_orbital": {"eV": 4.84, "percent_on_the_guest": 0}}}}, "HSE06": {"moments_and_shares": "Hirshfeld's and Voronoi's, in our DFT code", "nearest_atoms_of_the_replaced_atom_Å": {"N": [1.89, 1.92, 1.92, 1.92]}, "by_charge": {"+4": {"nearest_atoms_Å": {"N": [1.92, 1.97, 1.97], "Al": [2.49]}, "guest_off_its_site_Å": 1.05, "largest_move_of_a_host_atom_Å": 2.09, "the_cell's_moment_μB": 0, "highest_filled_orbital": {"eV": -0.11, "percent_on_the_guest": 2}, "lowest_empty_orbital": {"eV": 2.33, "percent_on_the_guest": 4}}, "+3": {"nearest_atoms_Å": {"N": [1.83, 1.94, 1.96], "Al": [2.54]}, "guest_off_its_site_Å": 0.94, "largest_move_of_a_host_atom_Å": 2.22, "the_cell's_moment_μB": 1, "moment_on_the_guest_μB": 0.04, "highest_filled_orbital": {"eV": 0.6, "percent_on_the_guest": 6}, "lowest_empty_orbital": {"eV": 2.0, "percent_on_the_guest": 5}}, "+2": {"nearest_atoms_Å": {"N": [1.87, 1.92, 2.06, 2.23]}, "guest_off_its_site_Å": 0.41, "largest_move_of_a_host_atom_Å": 1.21, "the_cell's_moment_μB": 0, "highest_filled_orbital": {"eV": 0.19, "percent_on_the_guest": 1}, "lowest_empty_orbital": {"eV": 2.35, "percent_on_the_guest": 5}}, "0": {"nearest_atoms_Å": {"N": [1.89, 1.93, 2.31, 2.36]}, "guest_off_its_site_Å": 0.24, "largest_move_of_a_host_atom_Å": 0.29, "the_cell's_moment_μB": 2, "moment_on_the_guest_μB": 0.04, "highest_filled_orbital": {"eV": 0.01, "percent_on_the_guest": 3}, "lowest_empty_orbital": {"eV": 1.39, "percent_on_the_guest": 6}}, "-1": {"nearest_atoms_Å": {"N": [2.0, 2.01, 2.01, 2.37]}, "guest_off_its_site_Å": 0.2, "largest_move_of_a_host_atom_Å": 0.25, "the_cell's_moment_μB": 1, "moment_on_the_guest_μB": 0.01, "highest_filled_orbital": {"eV": 0.15, "percent_on_the_guest": 5}, "lowest_empty_orbital": {"eV": 1.78, "percent_on_the_guest": 4}}, "-2": {"nearest_atoms_Å": {"N": [2.03, 2.09, 2.09, 2.11]}, "guest_off_its_site_Å": 0.01, "largest_move_of_a_host_atom_Å": 0.19, "the_cell's_moment_μB": 0, "highest_filled_orbital": {"eV": 0.48, "percent_on_the_guest": 3}, "lowest_empty_orbital": {"eV": 5.62, "percent_on_the_guest": 1}}}}, "DD-RSH-CAM": {"moments_and_shares": "Hirshfeld's and Voronoi's, in our DFT code", "nearest_atoms_of_the_replaced_atom_Å": {"N": [1.89, 1.92, 1.92, 1.92]}, "by_charge": {"+4": {"nearest_atoms_Å": {"N": [1.94, 1.95, 1.97], "Al": [2.49]}, "guest_off_its_site_Å": 0.98, "largest_move_of_a_host_atom_Å": 2.14, "the_cell's_moment_μB": 0, "highest_filled_orbital": {"eV": -0.12, "percent_on_the_guest": 3}, "lowest_empty_orbital": {"eV": 3.38, "percent_on_the_guest": 4}}, "+3": {"nearest_atoms_Å": {"N": [1.85, 1.94, 1.94], "Al": [2.56]}, "guest_off_its_site_Å": 0.88, "largest_move_of_a_host_atom_Å": 2.26, "the_cell's_moment_μB": 1, "moment_on_the_guest_μB": 0.04, "highest_filled_orbital": {"eV": 0.8, "percent_on_the_guest": 6}, "lowest_empty_orbital": {"eV": 2.94, "percent_on_the_guest": 6}}, "+1": {"nearest_atoms_Å": {"N": [1.86, 2.23, 2.24, 2.24]}, "guest_off_its_site_Å": 0.1, "largest_move_of_a_host_atom_Å": 0.3, "the_cell's_moment_μB": 3, "moment_on_the_guest_μB": 0.08, "highest_filled_orbital": {"eV": -0.06, "percent_on_the_guest": 2}, "lowest_empty_orbital": {"eV": 2.06, "percent_on_the_guest": 11}}, "0": {"nearest_atoms_Å": {"N": [1.91, 1.95, 2.31, 2.32]}, "guest_off_its_site_Å": 0.2, "largest_move_of_a_host_atom_Å": 0.29, "the_cell's_moment_μB": 2, "moment_on_the_guest_μB": 0.04, "highest_filled_orbital": {"eV": 0.01, "percent_on_the_guest": 3}, "lowest_empty_orbital": {"eV": 2.53, "percent_on_the_guest": 8}}, "-1": {"nearest_atoms_Å": {"N": [2.0, 2.01, 2.01, 2.41]}, "guest_off_its_site_Å": 0.23, "largest_move_of_a_host_atom_Å": 0.26, "the_cell's_moment_μB": 1, "moment_on_the_guest_μB": 0.01, "highest_filled_orbital": {"eV": 0.14, "percent_on_the_guest": 5}, "lowest_empty_orbital": {"eV": 3.04, "percent_on_the_guest": 5}}, "-2": {"nearest_atoms_Å": {"N": [2.04, 2.09, 2.1, 2.12]}, "guest_off_its_site_Å": 0.01, "largest_move_of_a_host_atom_Å": 0.2, "the_cell's_moment_μB": 0, "highest_filled_orbital": {"eV": 0.49, "percent_on_the_guest": 3}, "lowest_empty_orbital": {"eV": 6.4, "percent_on_the_guest": 1}}}}}, "structure": {"host": {"relaxed_in": "r²SCAN", "relaxed_by": "our DFT code", "cell": {"a": 10.17, "b": 6.315, "c": 7.464, "beta": 132.77}, "sites": [["In", "2a", 0, 0, 0], ["Al", "2a", 0.0872, 0, 0.6678], ["Al", "2a", 0.5008, 0, 0.0076], ["Al", "2a", 0.5767, 0, 0.6676], ["Al", "4b", 0.2497, 0.2528, 0.5039], ["Al", "4b", 0.3373, 0.2498, 0.1753], ["N", "2a", 0.2086, 0, 0.0022], ["N", "2a", 0.277, 0, 0.6695], ["N", "2a", 0.6919, 0, 0.0059], ["N", "2a", 0.7506, 0, 0.6437], ["N", "4b", 0.0273, 0.2674, 0.1858], ["N", "4b", 0.439, 0.2528, 0.5054]], "starting_structure": "an ordered model of a disordered alloy, made by putting other elements into a structure from the Materials Project or the Crystallography Open Database and relaxing it with the learned potential PET-OMat"}, "defect_in_r²SCAN": {"supercell_vectors_Å": [[-5.07, 6.315, 5.478], [5.07, 6.315, -5.478], [-5.1, 6.315, -5.481]], "the_16_nearest_atoms_from_the_guest_by_charge_Å": {"+4, not settled": [["N", -0.92, -1.51, -0.63], ["N", 1.66, -0.91, -0.46], ["N", -1.26, 0.73, -1.4], ["Al", -0.67, 2.3, -0.56], ["Al", 2.0, 0.68, -1.43], ["N", 1.23, 2.21, -0.64], ["Al", 2.03, -0.95, 1.38], ["N", 1.22, 0.51, 2.29], ["Al", -0.51, 1.04, 2.53], ["N", -1.19, 2.25, 1.33], ["N", -1.18, -2.38, -1.36], ["In", 2.0, 2.22, 1.28], ["Al", -0.57, 0.65, -3.15], ["Al", 2.0, -2.5, -1.39], ["N", 1.31, 0.76, -3.15], ["Al", -3.13, 0.67, -1.42]], "+3, not settled": [["N", -0.78, -1.49, -0.7], ["N", 1.7, -0.85, -0.44], ["N", -1.17, 0.82, -1.41], ["Al", -0.56, 2.37, -0.53], ["Al", 2.09, 0.74, -1.4], ["Al", 2.1, -0.88, 1.4], ["N", 1.33, 2.29, -0.62], ["Al", -0.45, 1.01, 2.5], ["N", 1.33, 0.59, 2.32], ["N", -1.08, 2.32, 1.36], ["N", -1.11, -2.39, -1.38], ["Al", -0.47, 0.73, -3.14], ["In", -2.86, -0.85, 1.34], ["In", 2.09, 2.29, 1.32], ["Al", -3.03, 0.73, -1.38], ["Al", 2.1, -2.43, -1.36]], "+2, not settled": [["N", -0.97, 1.37, -0.84], ["N", 1.9, -0.32, 0.17], ["N", -0.96, -1.26, 1.27], ["N", -1.15, -1.89, 0.14], ["Al", 2.29, 1.26, -0.76], ["Al", -0.27, 1.28, -2.55], ["Al", -0.32, 2.85, 0.07], ["Al", 2.29, -0.34, 1.98], ["Al", 2.28, -1.9, -0.74], ["Al", -2.81, 1.27, -0.79], ["N", 1.6, 1.34, -2.49], ["N", 1.58, 2.85, -0.02], ["In", -2.84, -0.27, 1.9], ["Al", -0.16, 1.58, 3.08], ["Al", -0.12, -1.87, -2.97], ["N", 1.59, 1.13, 2.96]], "-1, not settled": [["N", -0.22, 0.0, 1.99], ["N", -0.54, -1.69, -0.93], ["N", -0.54, 1.69, -0.93], ["N", 2.35, 0.0, 0.07], ["In", -2.29, 0.0, 1.82], ["Al", -2.39, -1.57, -0.88], ["Al", -2.39, 1.57, -0.88], ["Al", 0.13, -1.59, -2.65], ["Al", 0.13, 1.59, -2.65], ["N", -3.1, 0.0, -0.11], ["Al", 0.07, -3.14, 0.02], ["Al", 0.07, 3.15, 0.02], ["Al", 0.17, 1.58, 2.83], ["Al", 0.17, -1.58, 2.83], ["Al", 2.67, 1.64, -0.87], ["Al", 2.67, -1.64, -0.87]], "-2, not settled": [["N", -0.45, 0.0, 1.97], ["N", -0.76, -1.68, -0.95], ["N", -0.76, 1.69, -0.95], ["N", 2.1, 0.0, 0.04], ["Al", 2.47, -1.57, -0.86], ["Al", 2.47, 1.58, -0.86], ["In", -2.51, 0.0, 1.78], ["Al", 2.45, 0.0, 1.87], ["Al", -0.07, -1.59, -2.66], ["Al", -0.07, 1.6, -2.66], ["Al", -0.12, -3.13, 0.0], ["Al", -0.12, 3.14, 0.0], ["Al", -2.6, -1.56, -0.9], ["Al", -2.6, 1.57, -0.9], ["Al", -0.04, -1.56, 2.81], ["Al", -0.04, 1.57, 2.81]]}}}, "notes": {"on all the methods": ["Charges from +4 to −2 were calculated, in a supercell of 64 atoms whose images lie 9.8 Å apart. There, at one mean-value k-point, away from Γ, VASP relaxed 219 defect structures with PBEsol, and then, with r²SCAN, the best at each charge that the defect held. A relaxation stops, often at its first step in the second functional, once it is predicted to gain under 4 meV more in the first or 8 meV in the second (16 after its first step), and that gain is counted. One that runs out of steps may have up to 50 meV left. The size correction (after Kumagai and Oba) uses a static permittivity of 8.3 to 9.5 by axis. Of the structures in PBEsol, 56 began from random distortions on the reported site, at charges of +4, +3, +2, +1, −1 and −2, and 33 of these came to no usable end. Where PBEsol left other forms near the best there, the lowest few were relaxed in r²SCAN too. Last, seven in PBEsol began from the best structure of a nearby charge, which led to a lower state at a charge of +4 and +3. That stage, with its finds carried to nearby charges, lowered the first supercell's own state by 0.56 eV at +4 and 0.11 eV at +3. Each of three sites of Al had its own search through the charges. The numbers here are for the site Al1, on which the defect costs least in PBEsol at a charge of −2. Of the five sites that Al has, only three were calculated.", "The levels on the other sites are only for information, and are from r²SCAN's energies in the first supercell, counted from HSE06's valence-band top. So a lower state on another site may have been missed.", "Only the nearest neighbours are listed, so longer bonds may be left out.", "An element's sites are numbered in the order in which the structure lists them.", "Every value leaves out spin–orbit coupling, which in r²SCAN hardly changes the host's gap.", "The host was relaxed with its symmetry kept. On a coarser k-mesh that both codes took, VASP's gap with the supercell's PAW files differs from our DFT code's in HSE06 by −0.011 eV (−0.2%), and in DD-RSH-CAM by −0.041 eV (−0.8%). The conduction-band bottom is set by our DFT code's gap, so depths below it from VASP's cells would change by as much against VASP's own.", "DD-RSH-CAM's share of exact exchange comes from the electronic permittivity in r²SCAN, and wasn't made self-consistent. Fitted to the screening in the random-phase approximation on r²SCAN's bands, its inverse range is 1.43 Å⁻¹.", "The search can still miss a lower structure. In 91 settled defects of a random sample, twelve further random starting structures at each charge that they held lowered the least energy at some Fermi level by over 0.1 eV in 11, in r²SCAN's first supercell. The median of those falls was 0.4 eV (17% of the gap), and the largest 1.9 eV. Counting unstable charges too, 27 of 424 states fell by over 0.1 eV. This record's values include no such further random structures.", "At a charge of +3, the search's last stage replaced its earlier state, for a gain of under 0.5 eV. That earlier state could still be the lower in a larger supercell or a hybrid.", "To scale any error here, 0.1 eV is 2.2% of this crystal's gap in HSE06. The tests and other runs of ours that the methods' notes cite mostly used earlier builds of the programs."], "on r²SCAN": ["Aligned by the mean electrostatic potential, HSE06's valence-band top lies 0.63 eV below r²SCAN's, and its conduction-band bottom 0.09 eV above r²SCAN's, whose gap is 3.81 eV with the supercell's settings. Unless it is said below, a deep level stays put while those edges move, so its depth changes by that edge's shift.", "With r²SCAN, VASP also relaxed the states that are stable or nearly so in a larger supercell, of 128 atoms whose images lie 12.0 Å apart, and corrected them likewise. That changed their energies by +0.11 eV at +4, +0.10 eV at +3, +0.07 eV at +2, +0.04 eV at +1, +0.05 eV at 0, +0.03 eV at −1, +0.04 eV at −1 with the hole trapped and +0.04 eV at −2. The results include those changes, while the structures and the relaxation that follows a capture are the first cell's. Any other charge takes the change of the nearest one that was repeated without a trapped carrier. Counting from the valence-band top, the first cell alone gave (+4/+3) at 0.11 eV; (+3/+2) at 0.35 eV; (+2/−1) unsettled at 0.37 eV; (−1/−2) at 1.95 eV. Not all of that is settled.", "The level (0/−1) isn't given: a further hole may well be held like the one before it, but this method can't show how deeply. At the level (−1/−2) the hole is localised on a single N (one with 3 Al and 1 Li neighbours). Its energy is taken from the orbital that it empties, in the distorted cell with that orbital filled, since r²SCAN would spread it out, and moves with the valence-band top from r²SCAN to HSE06.", "At a charge of +2, it has 4 N at 1.88 to 2.21 Å, where Al had 4 N at 1.89 to 1.92 Å, and lies 0.4 Å off the site, and 2 N atoms have moved 0.9 to 1.2 Å off their sites, and two N have formed a bond of 1.30 Å. At a charge of +3, with one unpaired electron and 39% of the atoms' spin on one In and two N, it has 3 N at 1.82 to 2.01 Å, where Al had 4 N at 1.89 to 1.92 Å (of which 1 N is now 2.97 Å away), and lies 1.1 Å off the site, and one N atom has moved 2.2 Å off its site, and two N have formed a bond of 1.18 Å. At a charge of +4, it has 3 N at 1.87 to 2.03 Å, where Al had 4 N at 1.89 to 1.92 Å (of which 1 N is now 2.98 Å away), and lies 1.2 Å off the site, and one N atom has moved 2.1 Å off its site, and two N have formed a bond of 1.16 Å. At a charge of −1 the defect has the localised hole. 65% of its orbital is on one N, with 7% on another N nearby. The first N's 3 bonds to Al, of 1.86 Å, lengthen by 0.06 Å, and its bond to Li, of 2.10 Å, lengthens by 0.24 Å.", "By these energies the crystal can't form from N₂ at 1000 K and 1 bar (−1.03 eV for N), so, of the growths that its competing phases allow, the one that needs the least of that gas is taken, whether or not it is the best. These energies put the crystal 45 meV per atom above its competing phases of other formulas, so it is taken as level with them, which narrows the chemical potentials' range or fixes them.", "At a charge of −1 the defect can capture an electron from the conduction-band bottom, which frees 2.58 eV. The atoms then move, by 1.1 amu^½ Å in mass-weighted distance, and give 0.70 eV to phonons, so the emission peaks at 1.88 eV. Of that relaxation, 0.20 eV is the correction for the cell's size, mostly for the ions' polarisation beyond it. The motion and its forces are only those within the cell. By the forces that set off that motion, the phonons' mean energy is 75 meV, and so the Huang–Rhys factor is 9.3. That makes the band 0.54 eV wide at half its height in the cold, and 0.57 eV at 300 K. The two states' parabolas cross 1.3 eV up, which is the classical barrier to capture without light. Any error in HSE06's gap passes into these energies. Stiff modes rule the phonons' mean energy, so the Huang–Rhys factor is a lower bound. In our tests of an earlier version of this method in GaN, emission peaks were 0.15 to 0.9 eV too low, or 4 to 26% of its gap.", "The spin isn't settled, since in the first supercell, with two unpaired electrons the charge of +2 lies only about 0.07 eV higher than with none.", "These further numbers aren't settled. By r²SCAN's own states, at +4, +3, +2, +1, 0, −1 and −2, without the trapped one, (0/−1) lies 0.20 eV inside the valence band, and (+2/−1) lies 0.40 eV above the valence-band top. A carrier in a wide orbital is counted from its band edge there, and moves with it from r²SCAN to HSE06. The energy of so spread a hole depends on the cell. At its one k-point, the perfect crystal's highest filled level lies 0.08 eV below the valence-band top.", "Whether a charge more positive than 0 is stable isn't known, since that turns on an energy that this method can't give.", "These numbers aren't settled, and are only for information. The charges that came out stable are +4, +3, +2, −1 and −2. With the Fermi level at the valence-band top, the formation energy came out at 3.21 eV at a charge of +4, 3.31 eV at +3, 3.63 eV at +2, 4.39 eV at +1 and 4.50 eV or less at 0. A bound isn't a run's energy, but that of the next charge with a weakly bound carrier added. Counted from the valence-band top, the runs put the level (+4/+3) at 0.10 eV, the level (+3/+2) at 0.32 eV and the level (+2/−1) at 0.36 eV.", "With the Fermi level less than 1.21 eV below the conduction-band bottom its energy is below zero, so it would form until it had pushed the Fermi level back.", "HSE06 often makes so wide a gap too narrow, by a few tenths of an eV or, in the widest, by over 2 eV, so levels may lie further from one edge or both than is given, and one just inside the true gap may be missed. The edges' error also passes into the formation energies of charged states, and of those with a shallow or localised carrier.", "The chemical potentials rest on energies at 0 K in r²SCAN, by our DFT code, of the elements, the host and any competing phases, each relaxed within its symmetry and searched for lower magnetic states in small cells. Those phases were picked from lists of known and predicted crystals by earlier calculations and learned potentials' estimates, so one may have been missed. Unmeasured cells that seem to be only the host with a little of the guest weren't counted.", "The potentials depend on a compound of which our lists have no measured structure. If it isn't really so stable, the defect would usually cost less.", "This Li has no valence electron left to give once the defect's charge is −2, so at +2 and +4 the further holes are on the host's atoms."], "on HSE06": ["Our DFT code then relaxed the perfect cell and ten of the defect's structures in HSE06, on the same lattice. The perfect cell's atoms moved by up to 0.01 Å, which gained 0.01 eV, and the defect's structures were given the same moves beforehand. The valence-band top and the gap of 4.54 eV are HSE06's by our DFT code for the crystal's own cell, whose atoms were relaxed likewise, but on a k-mesh and with its symmetry kept. That widened the gap by 0.01 eV.", "At each structure's end our DFT code searched for a lower electronic state, with the net spin free. The atoms were held in that search, so it can miss a state that is lower only once they have moved. For the states that count it found none more than 0.03 eV lower.", "At a charge of +1 the defect was also relaxed from this hybrid's state at a charge of 0, with a further hole put on another N nearby, which gave the state that counts, whose gain on relaxing is from there. It takes the larger supercell's change at 0, whatever is said of its own charge.", "With r²SCAN, VASP also relaxed the states that are stable or nearly so in a larger supercell, of 128 atoms whose images lie 12.0 Å apart, and corrected them likewise. That changed their energies by +0.11 eV at +4, +0.10 eV at +3, +0.07 eV at +2, +0.04 eV at +1, +0.05 eV at 0, +0.04 eV at −1 and +0.04 eV at −2. HSE06 wasn't run in that cell, and its energies at those charges are given the same changes. Any other charge takes the change of the nearest one that was repeated without a trapped carrier. Where its own hole is spread and not trapped, that state takes the change of the one without it.", "As the Fermi level rises through the gap, the defect's charge goes from +4 to +3, then +2, then 0, then −1, then −2. (+4/+3) lies 0.12 eV above the valence-band top and 4.42 eV below the conduction-band bottom. (+3/+2) lies 0.28 eV above the valence-band top and 4.26 eV below the conduction-band bottom. (+2/0) lies 0.29 eV above the valence-band top and 4.25 eV below the conduction-band bottom. It takes more than one electron at once, but there the charge +1 lies 0.06 eV higher, so near that a negative U isn't shown. (0/−1) lies 0.87 eV above the valence-band top and 3.67 eV below the conduction-band bottom. (−1/−2) lies 1.63 eV above the valence-band top and 2.91 eV below the conduction-band bottom.", "Counting from the valence-band top, the study from r²SCAN's energies, in HSE06's gap of 4.53 eV on r²SCAN's structure, has (+4/+3) at 0.10 eV; (+3/+2) at 0.32 eV; (+2/−1) unsettled at 0.36 eV; (−1/−2) at 1.95 eV. That study's energy at a charge of −1 isn't plain r²SCAN's, whose self-interaction tends to spread a carrier. The trapped hole's energy is taken from its orbital, as calculated in the same structure without that carrier. Not all of that study's levels are settled.", "At a charge of −2, it has 4 N at 2.03 to 2.11 Å, where Al had 4 N at 1.89 to 1.92 Å. At a charge of −1, with one unpaired electron and 64% of the atoms' spin on one N, it has 4 N at 2.00 to 2.37 Å, where Al had 4 N at 1.89 to 1.92 Å. At a charge of 0, with two unpaired electrons and 66% of the atoms' spin on two N, it has 2 N at 1.89 to 1.93 Å, where Al had 4 N at 1.89 to 1.92 Å (of which 2 N are now 2.31 to 2.36 Å away). At a charge of +2, it has 4 N at 1.87 to 2.23 Å, where Al had 4 N at 1.89 to 1.92 Å, and lies 0.4 Å off the site, and 2 N atoms have moved 1.0 to 1.2 Å off their sites, and two N have formed a bond of 1.26 Å. At a charge of +3, with one unpaired electron and 46% of the atoms' spin on one In and two Al, it has 3 N at 1.83 to 1.96 Å, where Al had 4 N at 1.89 to 1.92 Å (of which 1 N is now 2.89 Å away), and lies 0.9 Å off the site, and one N atom has moved 2.2 Å off its site, and two N have formed a bond of 1.11 Å.", "The defect's own relaxation in HSE06 gained 0.30 eV at +4, 0.27 eV at +3, 0.08 eV at +2, 0.32 eV at +1, 0.19 eV at 0, 0.01 eV at −1 and 0.01 eV at −2. With self-interaction taken out, the study in r²SCAN traps a hole 1.95 eV from the valence-band top, at a charge of −1. Methods can differ by half an eV or more on such a carrier, even on one structure.", "At a charge of −1 the defect can capture an electron from the conduction-band bottom, which frees 2.91 eV. The atoms then move, by 1.1 amu^½ Å in mass-weighted distance, and give 0.79 eV to phonons, so the emission peaks at 2.13 eV. Of that relaxation, 0.21 eV is the correction for the cell's size, mostly for the ions' polarisation beyond it. The motion and its forces are only those within the cell. By the forces that set off that motion, the phonons' mean energy is 74 meV, and so the Huang–Rhys factor is 11. That makes the band 0.57 eV wide at half its height in the cold, and 0.60 eV at 300 K. The two states' parabolas cross 1.4 eV up, which is the classical barrier to capture without light. Any error in HSE06's gap passes into these energies. Stiff modes rule the phonons' mean energy, so the Huang–Rhys factor is a lower bound. This hybrid's light, as it's calculated here, wasn't checked against measurement.", "That near the valence-band top, and at so high a charge, (+4/+3), (+3/+2) and (+2/0) may not lie in the gap at all, given the error of the correction for the cell's size.", "The charge +3 is stable by only 0.08 eV, which is within this method's error, so it may not be stable at all. HSE06 often makes so wide a gap too narrow, by a few tenths of an eV or, in the widest, by over 2 eV, so levels may lie further from one edge or both than is given, and one just inside the true gap may be missed.", "The search can miss holes that are trapped on separate anions, and the hybrid was given a further start for them only where its notes say so, on one choice of atoms. So a state with several holes may lie lower than any here, by some tenths of an eV or more, which would move or add levels on the valence band's side.", "A further hole began with its spin parallel to the others. ", "This Li has no valence electron left to give once the defect's charge is −2, so at +2 the further holes are on the host's atoms."], "on DD-RSH-CAM": ["Our DFT code then relaxed the perfect cell and ten of the defect's structures in DD-RSH-CAM, on the same lattice. The perfect cell's atoms moved by up to 0.01 Å, which gained 0.01 eV, and the defect's structures were given the same moves beforehand. The valence-band top and the gap of 5.22 eV are DD-RSH-CAM's by our DFT code for the crystal's own cell, whose atoms were relaxed likewise, but on a k-mesh and with its symmetry kept. That widened the gap by 0.01 eV. DD-RSH-CAM's share of exact exchange falls from 100% at short range to 22% at long range, which is the inverse of the crystal's electronic permittivity, and is half way between at 0.3 Å.", "At each structure's end our DFT code searched for a lower electronic state, with the net spin free. The atoms were held in that search, so it can miss a state that is lower only once they have moved. For the states that count it found none more than 0.03 eV lower.", "At a charge of +1 the defect was also relaxed from this hybrid's state at a charge of 0, with a further hole put on another N nearby, which gave the state that counts, whose gain on relaxing is from there. It takes the larger supercell's change at 0, whatever is said of its own charge.", "With r²SCAN, VASP also relaxed the states that are stable or nearly so in a larger supercell, of 128 atoms whose images lie 12.0 Å apart, and corrected them likewise. That changed their energies by +0.11 eV at +4, +0.10 eV at +3, +0.07 eV at +2, +0.04 eV at +1, +0.05 eV at 0, +0.04 eV at −1 and +0.04 eV at −2. DD-RSH-CAM wasn't run in that cell, and its energies at those charges are given the same changes. Any other charge takes the change of the nearest one that was repeated without a trapped carrier. Where its own hole is spread and not trapped, that state takes the change of the one without it.", "As the Fermi level rises through the gap, the defect's charge goes from +4 to +3, then +1, then 0, then −1, then −2. (+4/+3) lies 0.71 eV above the valence-band top and 4.50 eV below the conduction-band bottom. (+3/+1) lies 0.74 eV above the valence-band top and 4.48 eV below the conduction-band bottom. It takes more than one electron at once, but there the charge +2 lies 0.10 eV higher, so near that a negative U isn't shown. (+1/0) lies 0.81 eV above the valence-band top and 4.40 eV below the conduction-band bottom. (0/−1) lies 1.51 eV above the valence-band top and 3.71 eV below the conduction-band bottom. (−1/−2) lies 2.27 eV above the valence-band top and 2.94 eV below the conduction-band bottom.", "Counting from the valence-band top, the study from r²SCAN's energies, in HSE06's gap of 4.5 eV, has (+4/+3) at 0.10 eV; (+3/+2) at 0.32 eV; (+2/−1) unsettled at 0.36 eV; (−1/−2) at 1.95 eV. That puts (+4/+3) 4.43 eV, (+3/+2) 4.21 eV and (−1/−2) 2.58 eV below HSE06's conduction-band bottom. That study's energy at a charge of −1 isn't plain r²SCAN's, whose self-interaction tends to spread a carrier. The trapped hole's energy is taken from its orbital, as calculated in the same structure without that carrier. Not all of that study's levels are settled.", "At a charge of −2, it has 4 N at 2.04 to 2.12 Å, where Al had 4 N at 1.89 to 1.92 Å. At a charge of −1, with one unpaired electron and 70% of the atoms' spin on one N, it has 4 N at 2.00 to 2.41 Å, where Al had 4 N at 1.89 to 1.92 Å. At a charge of 0, with two unpaired electrons and 71% of the atoms' spin on two N, it has 4 N at 1.91 to 2.32 Å, where Al had 4 N at 1.89 to 1.92 Å. At a charge of +1, with three unpaired electrons and 72% of the atoms' spin on three N, it has 4 N at 1.86 to 2.24 Å, where Al had 4 N at 1.89 to 1.92 Å. At a charge of +3, with one unpaired electron and 48% of the atoms' spin on one In and two Al, it has 3 N at 1.85 to 1.94 Å, where Al had 4 N at 1.89 to 1.92 Å (of which 1 N is now 2.89 Å away), and lies 0.9 Å off the site, and one N atom has moved 2.3 Å off its site, and two N have formed a bond of 1.10 Å.", "At a charge of +2 it can rearrange, but the best such structure that was found misses being stable by 0.10 eV where it comes nearest: it has 4 N at 1.88 to 2.24 Å, where Al had 4 N at 1.89 to 1.92 Å, and lies 0.4 Å off the site, and 2 N atoms have moved 1.0 to 1.2 Å off their sites, and two N have formed a bond of 1.24 Å.", "The defect's own relaxation in DD-RSH-CAM gained 0.54 eV at +4, 0.50 eV at +3, 0.13 eV at +2, 0.26 eV at +1, 0.38 eV at 0, 0.02 eV at −1 and 0.02 eV at −2. With self-interaction taken out, the study in r²SCAN traps a hole 1.95 eV from the valence-band top, at a charge of −1. Methods can differ by half an eV or more on such a carrier, even on one structure.", "At a charge of −1 the defect can capture an electron from the conduction-band bottom, which frees 2.94 eV. The atoms then move, by 1.2 amu^½ Å in mass-weighted distance, and give 0.88 eV to phonons, so the emission peaks at 2.07 eV. Of that relaxation, 0.20 eV is the correction for the cell's size, mostly for the ions' polarisation beyond it. The motion and its forces are only those within the cell. By the forces that set off that motion, the phonons' mean energy is 74 meV, and so the Huang–Rhys factor is 12. That makes the band 0.60 eV wide at half its height in the cold, and 0.63 eV at 300 K. The two states' parabolas cross 1.2 eV up, which is the classical barrier to capture without light. Any error in DD-RSH-CAM's gap passes into these energies. Stiff modes rule the phonons' mean energy, so the Huang–Rhys factor is a lower bound. This hybrid's light, as it's calculated here, wasn't checked against measurement.", "The search can miss holes that are trapped on separate anions, and the hybrid was given a further start for them only where its notes say so, on one choice of atoms. So a state with several holes may lie lower than any here, by some tenths of an eV or more, which would move or add levels on the valence band's side.", "A further hole began with its spin parallel to the others. "]}, "run_times": ["HSE06 single point, with a search for lower states, in our DFT code, 2 runs (64 atoms): 68 to 96 s each on 8 vCPUs (AMD EPYC).", "HSE06 relaxation, with a search for lower states, in our DFT code, 11 runs (64 atoms): 173 to 1,585 s each on 8 vCPUs (AMD EPYC, Intel Xeon).", "HSE06 band edges of the host in our DFT code (16 atoms): 20 s on 16 vCPUs (AMD EPYC).", "HSE06 relaxation of the host's own cell in our DFT code (16 atoms): 82 s on 8 vCPUs (Intel Xeon).", "HSE06 band edges of the host in our DFT code (16 atoms): 69 s on 8 vCPUs (Intel Xeon).", "DD-RSH-CAM single point, with a search for lower states, in our DFT code, 2 runs (64 atoms): 54 to 427 s each on 8 vCPUs (AMD EPYC, Intel Xeon).", "DD-RSH-CAM relaxation, with a search for lower states, in our DFT code, 11 runs (64 atoms): 212 to 1,992 s each on 8 vCPUs (AMD EPYC, Intel Xeon).", "DD-RSH-CAM band edges of the host in our DFT code (16 atoms): 29 s on 16 vCPUs (AMD EPYC).", "DD-RSH-CAM relaxation of the host's own cell in our DFT code (16 atoms): 123 s on 8 vCPUs (Intel Xeon).", "DD-RSH-CAM band edges of the host in our DFT code (16 atoms): 55 s on 8 vCPUs (Intel Xeon).", "HSE06 single point of a reference in our DFT code, 2 runs (1 atoms): 12 to 15 s each on 8 vCPUs (AMD EPYC, Intel Xeon).", "r²SCAN single point, with a search for lower states, in our DFT code, 6 runs (64 atoms): 39 to 68 s each on 8 vCPUs (AMD EPYC, Intel Xeon).", "r²SCAN single point of a reference in our DFT code, 2 runs (1 atoms): 3 to 6 s each on 8 vCPUs (AMD EPYC, Intel Xeon).", "G₀W₀ of the host in our DFT code (16 atoms): 14 s on 16 vCPUs (AMD EPYC).", "G₀W₀ of a doped supercell in our DFT code, 2 runs (64 atoms): 25 to 101 s each on 16 vCPUs (Intel Xeon)."]}